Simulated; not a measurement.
{"formula": "CrRh8", "space_group": "I4/mmm", "property": "magnetic ordering temperature, exchange couplings and magnons", "method": {"name": "r²SCAN linear response, with a classical Monte Carlo", "program": "The DFT code and UppASD 6.0.2"}, "notes": ["The spins are turned slightly, with all the electrons free to relax, and the energy is mapped on E = −Σ J e·e over pairs of unit vectors, so a positive J favours parallel spins.", "The Curie–Weiss temperature is much rougher than an ordering temperature, and can have the wrong sign where couplings compete.", "A coupling's neighbours are the number of such pairs that an atom of its first site has, on average.", "An element's sites are numbered as they come in the structure.", "The remaining notes are on the crystal's structure and ground state.", "r²SCAN puts the magnetic metals Cr, Fe and Co too low in energy beside many of their compounds, so one that has been made can seem unstable, most of all where that element is among its competing phases.", "r²SCAN can give a metal moments that are too large, or that the real one lacks, and can choose the wrong order."], "caution": "Some of these results are doubtful; see the notes after them.", "values": {"curie_temperature_K": 357, "mean_field_temperature_K": 414, "curie_weiss_temperature_K": 414, "model_keeps_the_order": true, "magnon_bandwidth_meV": 117, "mean_spins_by_hirshfeld_partitioning_μB": {"Cr": 2.49}, "chief_couplings": [{"pair": "Cr–Cr", "distance_Å": 3.79, "neighbours": 2, "J_meV": 8.9}, {"pair": "Cr–Cr", "distance_Å": 6.0, "neighbours": 8, "J_meV": 2.9}, {"pair": "Cr–Cr", "distance_Å": 7.58, "neighbours": 2, "J_meV": 2.7}, {"pair": "Cr–Cr", "distance_Å": 8.05, "neighbours": 12, "J_meV": 5.4}, {"pair": "Cr–Cr", "distance_Å": 11.06, "neighbours": 8, "J_meV": 0.37}, {"pair": "Cr–Cr", "distance_Å": 11.06, "neighbours": 8, "J_meV": 0.13}, {"pair": "Cr–Cr", "distance_Å": 13.68, "neighbours": 8, "J_meV": -0.46}, {"pair": "Cr–Cr", "distance_Å": 16.09, "neighbours": 8, "J_meV": -0.6}]}, "structure": {"cell": {"a": 8.054, "c": 3.789}, "sites": [["Cr", "2a", 0, 0, 0], ["Rh", "8h", 0.3359, 0.3359, 0], ["Rh", "8i", 0.3311, 0, 0]], "relaxed_in": "r²SCAN", "starting_structure": "a calculated one, made by putting other elements into a structure from the Materials Project or the Crystallography Open Database and relaxing it with the learned potential PET-OMat"}, "ground_state": {"method": "r²SCAN", "program": "dft", "energy_above_hull_meV_per_atom": 3, "magnetic_order": "ferrimagnetic"}, "notes_on_the_results": {"notes": ["In this calculation it is a metal. The moments on Rh1 (0.29 μB) and Rh2 (0.27 μB) count as induced, and not as spins. Induced moments are by Hirshfeld's partitioning. The spins of Cr are given the atoms' own moments, by Hirshfeld's partitioning, since the DFT code's figure for the moment that turns with each is much smaller, or of the other sign. The magnons depend on that choice, and are rough.", "All of one atom's couplings add up to: Cr +107 meV. The model fades them out between 12 and 24 Å, and each sum is of the faded ones, though the chief couplings are given whole.", "In the model this order is stable against every small turn, so no spiral, canting or other order lies lower.", "The magnons are from linear spin-wave theory without anisotropy, and the stiffness D of ħω = Dq² is 6570 meV Å², the geometric mean of three principal values that run from 5500 to 9200. That is an exchange stiffness A of 5.3 pJ/m. The stiffness is for the crystal's own net moment, which is 0.10 times the sum of the model's spins. With the two so far apart, neither stiffness is given as a value. The higher magnons would be broadened by the electrons' spin flips.", "The response is on a k-mesh of 648 points, with a smearing of 0.1 eV.", "A metal's distant couplings converge slowly. In our test on 142 metals of up to 16 atoms, by the force theorem, a k-mesh 1.5 times as fine, with the couplings faded out by 36 Å, changed the mean-field temperature by a median 1%. It changed those stiffnesses and magnon speeds that we would give as values by a median 3%, and one in ten by over 14%, and it reversed the order's stability against small turns in 9 of the metals."]}, "run_times": {"this_property": ["r²SCAN single point (9 atoms, 160 k-points, spin-polarised, light settings): 10 s on 4 vCPUs (AMD EPYC).", "r²SCAN single point with exchange couplings (9 atoms, 648 k-points, spin-polarised): 12 min on 4 vCPUs (Intel Xeon).", "UppASD, classical Heisenberg Monte Carlo temperature scan with the model's ground state and spin waves (1 spin and 222 couplings per cell, supercells of some thousands of spins): 3.4 min on 2 vCPUs (AMD EPYC).", "Together these used 55 vCPU-minutes."]}}